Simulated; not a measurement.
{"formula": "La6MoO12", "space_group": "R-3", "property": "elastic stiffness", "method": {"name": "r²SCAN, from the stresses under strains of about 1% with the atoms relaxed, at 0 K", "program": "dft", "known_error": "In our tests of r²SCAN on semiconductors and insulators without moments, the bulk modulus was typically 6% from the measured one (167 crystals), and the shear modulus 4%, mostly too high (57)."}, "notes": ["The constants are the independent ones, in Voigt's notation, with x along a and y in the plane of a and b.", "The first three moduli are a polycrystal's, as Hill's means of Reuss's and Voigt's bounds, and they give the sound speeds and the Debye temperature. The hydrostatic bulk modulus is a single crystal's, in the limit of zero pressure. The minimum conductivity is Cahill's estimate of what vibrations alone would carry in the same solid fully disordered, at high temperature, and isn't the crystal's.", "An elastically stable crystal can still have unstable vibrations.", "The remaining notes are on the crystal's structure and ground state.", "The gap in r²SCAN is typically 20 to 30% too narrow, by our tests."], "structure": {"cell": {"a": 10.295, "c": 9.936}, "sites": [["La", "18f", 0.0481, 0.2565, 0.6487], ["Mo", "3a", 0, 0, 0], ["O", "18f", 0.0374, 0.2276, 0.4045], ["O", "18f", 0.0404, 0.1754, 0.8939]], "relaxed_in": "r²SCAN", "starting_structure": "a calculated one from the Alexandria database"}, "values": {"bulk_modulus_GPa": 130, "shear_modulus_GPa": 53.6, "young_modulus_GPa": 141, "poisson_ratio": 0.32, "elastically_stable": true, "elastic_constants_GPa": {"C11": 203, "C12": 105, "C13": 86.6, "C33": 212, "C44": 53.8, "C14": -0.2, "C15": -1.3}, "density_g_per_cm3": 6.12, "hydrostatic_bulk_modulus_GPa": 130, "bulk_modulus_bounds_GPa": [130, 130], "shear_modulus_bounds_GPa": [53.3, 53.9], "universal_anisotropy_index": 0.05, "bulk_over_shear_modulus": 2.43, "young_moduli_along_x_y_z_GPa": [138, 138, 163], "linear_compressibilities_along_x_y_z_per_TPa": [2.49, 2.49, 2.68], "longitudinal_sound_speed_km_per_s": 5.74, "transverse_sound_speed_km_per_s": 2.96, "mean_sound_speed_km_per_s": 3.31, "debye_temperature_K": 391, "minimum_lattice_thermal_conductivity_W_per_m_K": 1.0}, "ground_state": {"method": "r²SCAN", "program": "dft", "energy_above_hull_meV_per_atom": 8, "magnetic_order": "none"}, "run_times": {"this_property": ["r²SCAN relaxation in a fixed cell for the elastic constants, 5 runs (19 atoms, 81 k-points): from 9 s (3 steps) to 85 s (6 steps) on 16 vCPUs, summing to 4.5 min."]}}